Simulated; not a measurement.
{"formula": "Ba2Pd6AuBi", "space_group": "R-3", "property": "plasma frequency and Fermi velocity", "method": {"name": "r²SCAN", "program": "The DFT code and BoltzTraP2 26.3.1", "known_error": "In our tests on 28 metals, its plasma frequencies missed the measured ones by 13% in the median and were mostly too high, most of all in the magnets Fe and FeSn, at 1.7 and 2.6 times the measured."}, "notes": ["The sums over the Fermi surface are at 300 K, without spin–orbit coupling. The plasma frequency is Drude's, unscreened. All electrons are taken to have one mean free path λ, which isn't calculated. Correlations that make electrons heavier are left out."], "caution": "Some of these results are doubtful; see the notes after them.", "values": {"plasma_frequency_eV": 1.53, "rms_fermi_velocity_1e5_m_per_s": 3.07, "resistivity_times_mean_free_path_1e-16_ohm_m2": 73.8, "lowest_plasma_frequency_eV": 1.25, "highest_plasma_frequency_eV": 1.65, "resistivity_times_mean_free_path_along_best_axis_1e-16_ohm_m2": 67.4, "resistivity_times_mean_free_path_along_worst_axis_1e-16_ohm_m2": 91.2}, "structure": {"cell": {"a": 7.08, "c": 16.123}, "sites": [["Ba", "6c", 0, 0, 0.1972], ["Pd", "18f", 0.0414, 0.2504, 0.6334], ["Au", "3a", 0, 0, 0], ["Bi", "3b", 0, 0, 0.5]], "relaxed_in": "r²SCAN", "starting_structure": "a calculated one from the Alexandria database"}, "ground_state": {"method": "r²SCAN", "program": "dft", "energy_above_hull_meV_per_atom": 78, "magnetic_order": "none"}, "notes_on_the_results": {"notes": ["The plasma frequency is 1.65 eV in the ab plane and 1.25 along c, with a root mean square of 1.53. On their own k-mesh, these sums have 0.22 states per eV and atom at the Fermi level.", "The resistivity times λ is 67.4 × 10⁻¹⁶ Ω m² in the ab plane and 91.2 along c, with a harmonic mean of 73.8.", "A check of the slopes at some points suggests that the interpolation makes the plasma frequency about 5% too low."]}, "run_times": {"this_property": ["r²SCAN single point with band energies, 24 runs (10 atoms, 6×6×6 k-mesh): from 7 s (bands at 56 k-points) to 1.7 min (bands at 320 k-points) on 16 vCPUs, summing to 17 min.", "BoltzTraP2, band interpolation and Boltzmann transport, 4 runs (10 atoms, 5 bands): from 3 s (56 irreducible k-points) to 6 s (1,150 irreducible k-points) on 4 vCPUs (AMD EPYC), summing to 17 s.", "BoltzTraP2, band interpolation and Boltzmann transport, 2 runs (10 atoms, 5 bands): 71 s (3,290 irreducible k-points) and 8.6 min (9,900 irreducible k-points) on 32 vCPUs (AMD EPYC).", "Together these used 9.8 vCPU-hours."]}}